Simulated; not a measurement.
{"formula": "Mo3Al8", "space_group": "C2/m", "property": "surface energy and work function", "of": {"face": "(3 1 -2)", "termination": "Mo3Al8, with Mo3Al8 at 2.22 Å beneath it as cut"}, "method": {"name": "r²SCAN on a slab", "program": "dft", "known_error": "In our r²SCAN tests, work functions were 0.2 eV too low on average and up to 0.7 (37 faces of 16 crystals), and five elements' mean surface energies within 21% of measurement; compounds' are untested."}, "notes": ["The surface stress is rough: in our test on one face of a metal, it went from 0.8 to 1.9 N/m with the mesh and the thickness.", "The cut breaks 24.4 Mo–Al (2.54 to 2.97 Å) and 20.3 Al–Al (2.65 to 2.87 Å) bonds per nm², for the two new faces together.", "The slab is bare and stoichiometric. A learned potential (PET-OMat) chose its cut and starting positions, from which r²SCAN relaxed it. A reconstruction may have been missed, and no other thickness was tried."], "caution": "The crystal's structure or ground state is in some doubt; see the notes after the results.", "values": {"surface_energy_J_per_m2": 1.88, "work_function_eV": 4.55, "tensile_surface_stress_averaged_over_directions_N_per_m": 3.1, "outer_atoms_move_out_from_slab_middle_A": {"Mo": -0.14, "Al": {"least": -0.08, "greatest": 0.25}}}, "structure": {"cell": {"a": 9.175, "b": 3.632, "c": 10.026, "beta": 100.91}, "sites": [["Mo", "2a", 0, 0, 0], ["Mo", "4i", 0.0947, 0, 0.6595], ["Al", "4i", 0.1865, 0, 0.2777], ["Al", "4i", 0.2724, 0, 0.9098], ["Al", "4i", 0.3681, 0, 0.5417], ["Al", "4i", 0.4603, 0, 0.1795]], "relaxed_in": "r²SCAN", "starting_structure": "a calculated one from the Materials Project", "slab": {"atoms": 55, "thickness_A": 11.1, "surface_cell": {"a": 7.12, "b": 10.37, "gamma": 88.1}}}, "ground_state": {"method": "r²SCAN", "program": "dft", "energy_above_hull_meV_per_atom": 0, "magnetic_order": "none"}, "notes_on_the_results": {"notes": ["The remaining notes are on the crystal's structure and ground state.", "The ground state's bands, in r²SCAN, touch or overlap only slightly, and that functional can close a real gap."]}, "run_times": {"this_property": ["The learned potential PET-OMat, first guess at the structure, which DFT may not use (11 atoms): 13 s on 4 vCPUs (Intel Xeon).", "The learned potential PET-OMat, screening and relaxations of candidate slabs, 3 runs (at most 112 atoms): from 38 s (1 face) to 3.6 min (19 faces) on 16 vCPUs (AMD EPYC), summing to 5.2 min.", "r²SCAN relaxation in a fixed cell, 3 runs (55 atoms, cell with vacuum): from 5.4 min (24 k-points, 5 steps) to 7.1 min (20 k-points, 6 steps) on 16 vCPUs (AMD EPYC), summing to 18 min.", "r²SCAN single point, 6 runs: from 22 s (11 atoms, 1,276 k-points) to 94 s (55 atoms, 45 k-points, cell with vacuum) on 16 vCPUs, summing to 5.7 min.", "Together these used 7.8 vCPU-hours.", "These runs were for 3 cuts of its faces together."]}}